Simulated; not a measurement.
{"formula": "SbSI", "space_group": "Pnma", "property": "the electronic and static permittivities, Born charges and optical vibrations at Γ", "method": {"name": "the dielectric response, starting from the crystal as relaxed in revPBE", "program": "our DFT code", "run_in": "revPBE", "as_run": ["Our DFT code calculated the response to a field and the vibrations at Γ by perturbation theory in revPBE, for the relaxed crystal."], "by_quantity": ["birefringence: revPBE, of the electrons alone, at long wavelengths; in size", "refractive index: revPBE, of the electrons alone, at long wavelengths"], "in_general": "Perturbation theory gives the electronic permittivity and, except in most magnets, the Born charges. Where it can't take the ground state's functional, another stands in. Harmonic vibrations give the ions' part. Against measurements, r²SCAN's electronic permittivity was typically 5% off (HSE06's 2%), at worst 31% high or 66% low, and the top frequency 3%. Across 120 crystals, r²SCAN's static permittivity was typically 4% off below 20, and 21% above. Our DFT code gives the electrons' response and force constants. A repeat uses VASP. Our own scripts take slopes where runs give only forces or Berry phases, impose symmetry and sum rules, find the modes, and apply Gonze and Lee's formulas."}, "notes": ["Our DFT code calculated the response to a field and the vibrations at Γ by perturbation theory in revPBE, for the relaxed crystal."], "caution": "Some of these results are doubtful; see the notes after them.", "structure": {"cell": {"a": 12.187, "b": 4.213, "c": 12.21}, "sites": [["Sb", "4c", 0.0581, 0.25, 0.1169], ["S", "4c", 0.381, 0.25, 0.4801], ["I", "4c", 0.0318, 0.25, 0.7189]], "relaxed_in": "revPBE", "starting_structure": "a measured one from the Crystallography Open Database"}, "values": {"electronic_permittivity": 4.41, "static_permittivity": null, "refractive_index": 2.101, "birefringence": 1.23, "lowest_optical_vibration_at_Γ_in_cm⁻¹": -2, "highest_vibration_at_Γ_without_the_longitudinal_shift_in_cm⁻¹": 339, "highest_vibration_at_Γ_with_the_longitudinal_shift_in_cm⁻¹": 341}, "notes_on_the_results": {"notes": ["Electronic permittivity ε∞, with the ions held: 2.27 along a, 7.49 along b and 3.48 along c, with a mean of 4.41. Well below the gap and above the vibrations, the mean gives a refractive index of 2.101, and the birefringence is 1.230.", "Born charges in e, as means over directions: Sb +3.17 (principal values +0.68, +2.14 and +6.69), S −1.70 (principal values −3.63, −1.17 and −0.30), I −1.47 (principal values −3.07, −1.19 and −0.16).", "The static permittivity is too unsure to count as a result. A polar vibration, at 9 cm⁻¹, is too near zero to tell whether the crystal would distort, since for such a vibration a real frequency under 20 cm⁻¹ can't be told from an imaginary one. As calculated, the static permittivity would be 3.02 along a, 2030 along b and 5.46 along c, with a mean of 680.", "Optical vibrations at Γ, without the longitudinal shift, run from 2i to 339 cm⁻¹, and number 33. The lowest one's kinetic energy is 45% Sb, 44% I and 11% S, and the highest one's 78% S and 22% Sb. With the field that a long polar wave brings, the highest frequency in any direction is 341 cm⁻¹."], "on_the_method": {"caveats": ["The static permittivity is too unsure to count as a result. A polar vibration, at 9 cm⁻¹, is too near zero to tell whether the crystal would distort, since for such a vibration a real frequency under 20 cm⁻¹ can't be told from an imaginary one.", "Its layers, chains or molecules are all but unbound in this functional, so its volume probably depends on where the relaxation stopped."]}}, "run_times": {"this_calculation": ["Our DFT code, revPBE DFPT Γ-point phonons, permittivity and Born charges with their ground state (12 atoms, 32 k-points, 192-point k-mesh for the field's response in a reduced basis): 10 min on 16 vCPUs (Intel Xeon).", "Our DFT code, revPBE DFPT Γ-point phonons with their ground state (12 atoms, 90 k-points): 3.5 min on 16 vCPUs (AMD EPYC).", "Together these used 3.7 vCPU-hours."]}}